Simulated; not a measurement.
{"formula": "Mg48Si34O85(OH)62", "space_group": "Pm", "property": "the elastic constants, and the bulk, shear and Young's moduli", "method": {"name": "small strains, starting from the crystal as relaxed in revPBE+D3", "program": "our DFT code", "run_in": "revPBE+D3", "as_run": ["Our DFT code strained the relaxed crystal, in revPBE+D3."], "by_quantity": ["bulk modulus: revPBE+D3, Hill's mean"], "in_general": "The cell is strained slightly along each independent direction, its atoms are relaxed, and the elastic constants are read from the stresses, in the ground state's own method and magnetic order. The moduli are Hill's means for a dense polycrystal at 0 K. They say how a perfect crystal gives at first, and nothing of when it yields or breaks. Our DFT code, VASP or ABINIT gives the forces and stresses, and our own scripts fit the constants to them. Outside our DFT code they also relax the atoms, and they correct VASP's stress for its cutoff."}, "notes": ["Our DFT code strained the relaxed crystal, in revPBE+D3."], "caution": "Some of these results are doubtful; see the notes after them.", "values": {"bulk_modulus_in_GPa": 67, "shear_modulus_in_GPa": 39, "Young's_modulus_in_GPa": 97}, "structure": {"cell": {"a": 7.203, "b": 9.265, "c": 43.514, "beta": 90.93}, "sites": [["Mg", "1a", 0, 0, 0], ["Mg", "1a", 0.001, 0, 0.2498], ["Mg", "1a", 0.0221, 0, 0.1247], ["Mg", "1a", 0.8219, 0, 0.6264], ["Mg", "1a", 0.8288, 0, 0.5017], ["Mg", "1a", 0.8518, 0, 0.7508], ["Mg", "1a", 0.8944, 0, 0.3764], ["Mg", "1a", 0.9281, 0, 0.8753], ["Mg", "1b", 0.0168, 0.5, 0.0624], ["Mg", "1b", 0.0173, 0.5, 0.1872], ["Mg", "1b", 0.8208, 0.5, 0.5641], ["Mg", "1b", 0.8315, 0.5, 0.6886], ["Mg", "1b", 0.8483, 0.5, 0.4391], ["Mg", "1b", 0.8837, 0.5, 0.8132], ["Mg", "1b", 0.9582, 0.5, 0.3123], ["Mg", "1b", 0.9709, 0.5, 0.9376], ["Mg", "2c", -0.0077, 0.3346, 0.2501], ["Mg", "2c", 0.0026, 0.3346, 1.0005], ["Mg", "2c", 0.0164, 0.1654, 0.0628], ["Mg", "2c", 0.0134, 0.1653, 0.1876], ["Mg", "2c", 0.0201, 0.3346, 0.1252], ["Mg", "2c", 0.8228, 0.3345, 0.6259], ["Mg", "2c", 0.8236, 0.1655, 0.5637], ["Mg", "2c", 0.8312, 0.1655, 0.6882], ["Mg", "2c", 0.8341, 0.3345, 0.5013], ["Mg", "2c", 0.8486, 0.3346, 0.7504], ["Mg", "2c", 0.8588, 0.1655, 0.4388], ["Mg", "2c", 0.8826, 0.1658, 0.8126], ["Mg", "2c", 0.8966, 0.3348, 0.3759], ["Mg", "2c", 0.9284, 0.3359, 0.8754], ["Mg", "2c", 0.9583, 0.1653, 0.3129], ["Mg", "2c", 0.9718, 0.1658, 0.9381], ["H", "1a", 0.1166, 0, 0.5453], ["H", "1a", 0.1194, 0, 0.6673], ["H", "1a", 0.1591, 0, 0.423], ["H", "1a", 0.1615, 0, 0.7895], ["H", "1a", 0.2241, 0, 0.9142], ["H", "1a", 0.2458, 0, 0.2943], ["H", "1a", 0.2796, 0, 0.0393], ["H", "1a", 0.2869, 0, 0.1659], ["H", "1a", 0.5534, 0, 0.586], ["H", "1a", 0.5699, 0, 0.712], ["H", "1a", 0.578, 0, 0.4581], ["H", "1a", 0.6312, 0, 0.8366], ["H", "1a", 0.6653, 0, 0.3302], ["H", "1a", 0.692, 0, 0.9609], ["H", "1a", 0.72, 0, 0.205], ["H", "1a", 0.7274, 0, 0.0831], ["H", "1b", 0.1136, 0.5, 0.6063], ["H", "1b", 0.1294, 0.5, 0.4842], ["H", "1b", 0.1337, 0.5, 0.7284], ["H", "1b", 0.1987, 0.5, 0.8522], ["H", "1b", 0.1899, 0.5, 0.3579], ["H", "1b", 0.2597, 0.5, 0.976], ["H", "1b", 0.272, 0.5, 0.2302], ["H", "1b", 0.2885, 0.5, 0.1025], ["H", "1b", 0.5569, 0.5, 0.649], ["H", "1b", 0.5593, 0.5, 0.5226], ["H", "1b", 0.593, 0.5, 0.775], ["H", "1b", 0.6083, 0.5, 0.3935], ["H", "1b", 0.6576, 0.5, 0.8983], ["H", "1b", 0.6942, 0.5, 0.2654], ["H", "1b", 0.7167, 0.5, 0.022], ["H", "1b", 0.7286, 0.5, 0.1441], ["H", "2c", 0.2244, 0.3282, 0.9145], ["H", "2c", 0.2345, 0.3233, 0.2933], ["H", "2c", 0.261, 0.1708, 0.9786], ["H", "2c", 0.281, 0.3263, 0.042], ["H", "2c", 0.2702, 0.1783, 0.2297], ["H", "2c", 0.2852, 0.3235, 0.1671], ["H", "2c", 0.2883, 0.1751, 0.1046], ["H", "2c", 0.561, 0.1781, 0.5214], ["H", "2c", 0.5539, 0.3237, 0.5839], ["H", "2c", 0.5564, 0.1747, 0.6464], ["H", "2c", 0.568, 0.3268, 0.709], ["H", "2c", 0.5802, 0.319, 0.4586], ["H", "2c", 0.5915, 0.1703, 0.7724], ["H", "2c", 0.6194, 0.1789, 0.3946], ["H", "2c", 0.6314, 0.3283, 0.8366], ["Si", "2c", 0.209, 0.1655, 0.6065], ["Si", "2c", 0.2118, 0.335, 0.5462], ["Si", "2c", 0.2147, 0.3343, 0.667], ["Si", "2c", 0.2243, 0.164, 0.4861], ["Si", "2c", 0.2293, 0.1656, 0.7273], ["Si", "2c", 0.2481, 0.3373, 0.4265], ["Si", "2c", 0.2538, 0.335, 0.787], ["Si", "2c", 0.2969, 0.1646, 0.8463], ["Si", "2c", 0.2939, 0.1647, 0.3675], ["Si", "2c", 0.5587, 0.1647, 0.9038], ["Si", "2c", 0.5574, 0.3352, 0.3218], ["Si", "2c", 0.5991, 0.335, 0.9632], ["Si", "2c", 0.6024, 0.1646, 0.263], ["Si", "2c", 0.6207, 0.1656, 0.0229], ["Si", "2c", 0.6232, 0.3346, 0.2034], ["Si", "2c", 0.6317, 0.3343, 0.0831], ["Si", "2c", 0.6326, 0.1656, 0.1434], ["O", "1a", -0.017, 0, 0.5441], ["O", "1a", -0.0143, 0, 0.6672], ["O", "1a", 0.0258, 0, 0.4207], ["O", "1a", 0.028, 0, 0.7904], ["O", "1a", 0.0895, 0, 0.9143], ["O", "1a", 0.1118, 0, 0.295], ["O", "1a", 0.1457, 0, 0.0409], ["O", "1a", 0.153, 0, 0.1673], ["O", "1a", 0.2956, 0, 0.6041], ["O", "1a", 0.3132, 0, 0.4861], ["O", "1a", 0.313, 0, 0.7233], ["O", "1a", 0.3675, 0, 0.8371], ["O", "1a", 0.3611, 0, 0.3758], ["O", "1a", 0.4876, 0, 0.913], ["O", "1a", 0.5133, 0, 0.2677], ["O", "1a", 0.5464, 0, 0.1473], ["O", "1a", 0.5369, 0, 0.0273], ["O", "1a", 0.6872, 0, 0.5844], ["O", "1a", 0.7037, 0, 0.7102], ["O", "1a", 0.712, 0, 0.4578], ["O", "1a", 0.7658, 0, 0.8366], ["O", "1a", 0.7993, 0, 0.331], ["O", "1a", 0.8257, 0, 0.9602], ["O", "1a", 0.8535, 0, 0.2067], ["O", "1a", 0.8612, 0, 0.0834], ["O", "1b", -0.004, 0.5, 0.4824], ["O", "1b", 0, 0.5, 0.7287], ["O", "1b", 0.0649, 0.5, 0.852], ["O", "1b", 0.0558, 0.5, 0.3578], ["O", "1b", 0.1257, 0.5, 0.9776], ["O", "1b", 0.138, 0.5, 0.2308], ["O", "1b", 0.1547, 0.5, 0.1041], ["O", "1b", 0.2996, 0.5, 0.5446], ["O", "1b", 0.3, 0.5, 0.6639], ["O", "1b", 0.3348, 0.5, 0.7813], ["O", "1b", 0.336, 0.5, 0.4298], ["O", "1b", 0.4729, 0.5, 0.3261], ["O", "1b", 0.5181, 0.5, 0.969], ["O", "1b", 0.536, 0.5, 0.2077], ["O", "1b", 0.5465, 0.5, 0.087], ["O", "1b", 0.6907, 0.5, 0.6473], ["O", "1b", 0.6931, 0.5, 0.5213], ["O", "1b", 0.727, 0.5, 0.7734], ["O", "1b", 0.7423, 0.5, 0.3938], ["O", "1b", 0.7914, 0.5, 0.8987], ["O", "1b", 0.8271, 0.5, 0.2684], ["O", "1b", 0.8505, 0.5, 0.0219], ["O", "1b", 0.8623, 0.5, 0.1451], ["O", "1b", 0.9799, 0.5, 0.6057], ["O", "2c", -0.0136, 0.1661, 0.6059], ["O", "2c", -0.0107, 0.3343, 0.5444], ["O", "2c", -0.0078, 0.3335, 0.6673], ["O", "2c", 0.0021, 0.1652, 0.4829], ["O", "2c", 0.0071, 0.1668, 0.7288], ["O", "2c", 0.0269, 0.3359, 0.4214], ["O", "2c", 0.0322, 0.3329, 0.7899], ["O", "2c", 0.0756, 0.171, 0.3587], ["O", "2c", 0.0773, 0.1669, 0.8527], ["O", "2c", 0.0904, 0.3322, 0.9148], ["O", "2c", 0.1011, 0.3317, 0.2944], ["O", "2c", 0.1269, 0.1665, 0.978], ["O", "2c", 0.1366, 0.1689, 0.2307], ["O", "2c", 0.1469, 0.3326, 0.0413], ["O", "2c", 0.1512, 0.3319, 0.1674], ["O", "2c", 0.1543, 0.1676, 0.1043], ["O", "2c", 0.2962, 0.2597, 0.5779], ["O", "2c", 0.2981, 0.2388, 0.6381], ["O", "2c", 0.3037, 0.2434, 0.5176], ["O", "2c", 0.3086, 0.2627, 0.6984], ["O", "2c", 0.3215, 0.2497, 0.4573], ["O", "2c", 0.3288, 0.2342, 0.7585], ["O", "2c", 0.3586, 0.272, 0.8181], ["O", "2c", 0.3542, 0.2623, 0.3976], ["O", "2c", 0.4286, 0.2213, 0.875], ["O", "2c", 0.4321, 0.2218, 0.341], ["O", "2c", 0.4956, 0.2728, 0.9319], ["O", "2c", 0.5075, 0.2831, 0.2862], ["O", "2c", 0.5229, 0.2324, 0.9914], ["O", "2c", 0.5317, 0.2235, 0.2288], ["O", "2c", 0.5402, 0.2661, 0.0512], ["O", "2c", 0.5441, 0.2708, 0.1702], ["O", "2c", 0.547, 0.2327, 0.1109], ["O", "2c", 0.6878, 0.3323, 0.5843], ["O", "2c", 0.6904, 0.1674, 0.647], ["O", "2c", 0.6948, 0.1682, 0.5214], ["O", "2c", 0.702, 0.3328, 0.7099], ["O", "2c", 0.7135, 0.3309, 0.4581], ["O", "2c", 0.7256, 0.1664, 0.773], ["O", "2c", 0.7527, 0.1686, 0.3944], ["O", "2c", 0.7653, 0.3322, 0.8361], ["O", "2c", 0.7786, 0.1669, 0.8979], ["O", "2c", 0.7767, 0.3301, 0.33], ["O", "2c", 0.8209, 0.333, 0.9606], ["O", "2c", 0.824, 0.1632, 0.2678], ["O", "2c", 0.8431, 0.1665, 0.0218], ["O", "2c", 0.8455, 0.3351, 0.2063], ["O", "2c", 0.8552, 0.1656, 0.1448], ["O", "2c", 0.8543, 0.3339, 0.0833]], "relaxed_in": "revPBE+D3", "starting_structure": "a measured one from the Crystallography Open Database"}, "notes_on_the_results": {"notes": ["Elastic constants in GPa (atoms relaxed under strains of about 1%, x along a and y in the plane of a and b): C₁₁ = 104, C₁₂ = 17.6, C₁₃ = 19.9, C₂₂ = 190, C₂₃ = 46.4, C₃₃ = 172, C₄₄ = 65.9, C₅₅ = 20.2, C₆₆ = 16.8, C₁₅ = 2.0, C₂₅ = 0.8, C₃₅ = 3.4, C₄₆ = −3.7.", "A polycrystal, by Hill's mean: bulk modulus 66.9 GPa, shear modulus 38.7 GPa, Young's modulus 97.4 GPa, Poisson's ratio 0.26. The crystal is so anisotropic that the mean is only a rough guide, since Reuss's and Voigt's bounds put the shear modulus between 31.5 and 46.0 GPa."]}, "run_times": {"this_calculation": ["Our DFT code, revPBE+D3 relaxation in a fixed cell for the elastic constants, 9 runs (291 atoms, 12 k-points): from 6.0 min (4 steps) to 16 min (7 steps) on 16 vCPUs, summing to 1.7 h."]}}